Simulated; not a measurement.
{"series": "Core levels of the products of the adsorption of the compounds M(NMe2)4 on amorphous InGaZnO₄ with 6.9 OH per nm²", "what_changes": "the central atom M", "about": "These values are gathered from the members' own records, and the series may have further members that aren't given here. A pair of members is compared in the methods that have both. The methods disagree on it if two put it in opposite orders, each by more than any stated margin, and it's otherwise too close to tell if one is within that margin. Signs are counted likewise. A percentage is null where the mean size is within the margin. Agreement between methods doesn't show that they're right.", "quantities": [{"quantity": "shift of the named atom's line from the free molecule's, in eV", "methods_and_checks": ["Plane-wave PAW DFT in VASP 6.6.1, as the difference of total energies with and without a core hole, corrected on a surface for the hole's periodic images. Each functional takes the same structure, which r²SCAN+rVV10 in our DFT code relaxed, mostly from a learned potential's proposal. Each element's binding energies are tied to one measured line, so the functionals' agreement on their size shows little, and it's their changes between members that test them. The runs have a frozen core, and on our test molecules r²SCAN's 2p shifts of Al, Si, P and S were on average 6 to 7% larger than all-electron PySCF's, by up to 0.6 eV, and some metals' were off by as large a share or more. A small shift whose initial- and final-state parts nearly cancel can be off by a larger one. A member with unlike atoms of an element gives the sort that its note names. Unless the quantity names an element, that atom can be of another element from one member to the next, as the one that binds comes first. Outside metals each face has its own zero, its vacuum level, so a change of binding energy between faces includes that of their potentials, and spectra wouldn't show it as it stands. Members can differ in their site and coverage, and their own records have the known errors."], "members": [{"member": "Zr(NMe2)4", "note": "3d5/2 of Zr in C8H25N4Zr, bonded to 4 N, and to 2 O of the surface; counted from free Zr(NMe2)4's Zr bonded to 4 N; its sort is unchecked against measurements", "r²SCAN": 0.36, "HSE06": 0.41, "PBEsol": 0.29}, {"member": "Sn(NMe2)4", "note": "3d5/2 of Sn in C8H25N4Sn, bonded to 4 N, and to O of the surface; counted from free Sn(NMe2)4's Sn bonded to 4 N; its sort is unchecked against measurements", "r²SCAN": 0.45, "HSE06": 0.54, "PBEsol": 0.3}], "agreement": {"margin": 0.1, "all methods": {"on_each_member's_sign": {"agree": 2, "disagree": 0}, "on_each_pair's_order": {"agree": 0, "disagree": 0, "too_close_to_tell": 1}}, "HSE06 against r²SCAN": {"on_each_member's_sign": {"agree": 2, "disagree": 0}, "on_each_pair's_order": {"agree": 0, "disagree": 0, "too_close_to_tell": 1}, "mean_difference": 0.07, "mean_absolute_difference_as_percent_of_the_mean_size": 17.3, "mean_absolute_difference_in_changes_between_members_as_percent_of_their_mean_size": null}, "PBEsol against r²SCAN": {"on_each_member's_sign": {"agree": 2, "disagree": 0}, "on_each_pair's_order": {"agree": 0, "disagree": 0, "too_close_to_tell": 1}, "mean_difference": -0.11, "mean_absolute_difference_as_percent_of_the_mean_size": 27.2, "mean_absolute_difference_in_changes_between_members_as_percent_of_their_mean_size": null}}}, {"quantity": "N 1s binding energy from the clean face's vacuum level, in eV", "methods_and_checks": ["Plane-wave PAW DFT in VASP 6.6.1, as the difference of total energies with and without a core hole, corrected on a surface for the hole's periodic images. Each functional takes the same structure, which r²SCAN+rVV10 in our DFT code relaxed, mostly from a learned potential's proposal. Each element's binding energies are tied to one measured line, so the functionals' agreement on their size shows little, and it's their changes between members that test them. The runs have a frozen core, and on our test molecules r²SCAN's 2p shifts of Al, Si, P and S were on average 6 to 7% larger than all-electron PySCF's, by up to 0.6 eV, and some metals' were off by as large a share or more. A small shift whose initial- and final-state parts nearly cancel can be off by a larger one. A member with unlike atoms of an element gives the sort that its note names. Unless the quantity names an element, that atom can be of another element from one member to the next, as the one that binds comes first. Outside metals each face has its own zero, its vacuum level, so a change of binding energy between faces includes that of their potentials, and spectra wouldn't show it as it stands. Members can differ in their site and coverage, and their own records have the known errors."], "members": [{"member": "Zr(NMe2)4", "note": "1s of N in C8H25N4Zr, bonded to 2 C and Zr, and to Ga of the surface; its sort is unchecked against measurements", "r²SCAN": 403.3, "HSE06": 403.43, "PBEsol": 403.4}, {"member": "Sn(NMe2)4", "note": "1s of N in C8H25N4Sn, bonded to 2 C and Sn, and to Ga of the surface; its sort is unchecked against measurements", "r²SCAN": 403.96, "HSE06": 404.1, "PBEsol": 404.05}], "agreement": {"margin": 0.1, "all methods": {"on_each_member's_sign": {"agree": 2, "disagree": 0}, "on_each_pair's_order": {"agree": 1, "disagree": 0}}, "HSE06 against r²SCAN": {"on_each_member's_sign": {"agree": 2, "disagree": 0}, "on_each_pair's_order": {"agree": 1, "disagree": 0}, "mean_difference": 0.135, "mean_absolute_difference_as_percent_of_the_mean_size": 0.0, "mean_absolute_difference_in_changes_between_members_as_percent_of_their_mean_size": 1.5}, "PBEsol against r²SCAN": {"on_each_member's_sign": {"agree": 2, "disagree": 0}, "on_each_pair's_order": {"agree": 1, "disagree": 0}, "mean_difference": 0.095, "mean_absolute_difference_as_percent_of_the_mean_size": 0.0, "mean_absolute_difference_in_changes_between_members_as_percent_of_their_mean_size": 1.5}}}, {"quantity": "C 1s binding energy from the clean face's vacuum level, in eV", "methods_and_checks": ["Plane-wave PAW DFT in VASP 6.6.1, as the difference of total energies with and without a core hole, corrected on a surface for the hole's periodic images. Each functional takes the same structure, which r²SCAN+rVV10 in our DFT code relaxed, mostly from a learned potential's proposal. Each element's binding energies are tied to one measured line, so the functionals' agreement on their size shows little, and it's their changes between members that test them. The runs have a frozen core, and on our test molecules r²SCAN's 2p shifts of Al, Si, P and S were on average 6 to 7% larger than all-electron PySCF's, by up to 0.6 eV, and some metals' were off by as large a share or more. A small shift whose initial- and final-state parts nearly cancel can be off by a larger one. A member with unlike atoms of an element gives the sort that its note names. Unless the quantity names an element, that atom can be of another element from one member to the next, as the one that binds comes first. Outside metals each face has its own zero, its vacuum level, so a change of binding energy between faces includes that of their potentials, and spectra wouldn't show it as it stands. Members can differ in their site and coverage, and their own records have the known errors."], "members": [{"member": "Zr(NMe2)4", "note": "1s of C in C8H25N4Zr, bonded to 3 H and N; its sort is unchecked against measurements", "r²SCAN": 290.37, "HSE06": 290.44, "PBEsol": 290.26}, {"member": "Sn(NMe2)4", "note": "1s of C in C8H25N4Sn, bonded to 3 H and N; its sort is unchecked against measurements", "r²SCAN": 290.77, "HSE06": 290.84, "PBEsol": 290.66}], "agreement": {"margin": 0.1, "all methods": {"on_each_member's_sign": {"agree": 2, "disagree": 0}, "on_each_pair's_order": {"agree": 1, "disagree": 0}}, "HSE06 against r²SCAN": {"on_each_member's_sign": {"agree": 2, "disagree": 0}, "on_each_pair's_order": {"agree": 1, "disagree": 0}, "mean_difference": 0.07, "mean_absolute_difference_as_percent_of_the_mean_size": 0.0, "mean_absolute_difference_in_changes_between_members_as_percent_of_their_mean_size": 0.0}, "PBEsol against r²SCAN": {"on_each_member's_sign": {"agree": 2, "disagree": 0}, "on_each_pair's_order": {"agree": 1, "disagree": 0}, "mean_difference": -0.11, "mean_absolute_difference_as_percent_of_the_mean_size": 0.0, "mean_absolute_difference_in_changes_between_members_as_percent_of_their_mean_size": 0.0}}}, {"quantity": "shift from the substrate's own line, of a surface atom that the species has changed, in eV", "methods_and_checks": ["Plane-wave PAW DFT in VASP 6.6.1, as the difference of total energies with and without a core hole, corrected on a surface for the hole's periodic images. Each functional takes the same structure, which r²SCAN+rVV10 in our DFT code relaxed, mostly from a learned potential's proposal. Each element's binding energies are tied to one measured line, so the functionals' agreement on their size shows little, and it's their changes between members that test them. The runs have a frozen core, and on our test molecules r²SCAN's 2p shifts of Al, Si, P and S were on average 6 to 7% larger than all-electron PySCF's, by up to 0.6 eV, and some metals' were off by as large a share or more. A small shift whose initial- and final-state parts nearly cancel can be off by a larger one. A member with unlike atoms of an element gives the sort that its note names. Unless the quantity names an element, that atom can be of another element from one member to the next, as the one that binds comes first. Outside metals each face has its own zero, its vacuum level, so a change of binding energy between faces includes that of their potentials, and spectra wouldn't show it as it stands. Members can differ in their site and coverage, and their own records have the known errors."], "members": [{"member": "Zr(NMe2)4", "note": "1s of surface O bonded to Zn and Ga, and to Zr of the species; its sort is unchecked against measurements", "r²SCAN": -0.06, "HSE06": -0.07, "PBEsol": -0.01}, {"member": "Sn(NMe2)4", "note": "1s of surface O bonded to H and Ga, and to Sn of the species; its sort is unchecked against measurements", "r²SCAN": 2.46, "HSE06": 2.5, "PBEsol": 2.23}], "agreement": {"margin": 0.1, "all methods": {"on_each_member's_sign": {"agree": 1, "disagree": 0, "too_close_to_tell": 1}, "on_each_pair's_order": {"agree": 1, "disagree": 0}}, "HSE06 against r²SCAN": {"on_each_member's_sign": {"agree": 1, "disagree": 0, "too_close_to_tell": 1}, "on_each_pair's_order": {"agree": 1, "disagree": 0}, "mean_difference": 0.015, "mean_absolute_difference_as_percent_of_the_mean_size": 2.0, "mean_absolute_difference_in_changes_between_members_as_percent_of_their_mean_size": 2.0}, "PBEsol against r²SCAN": {"on_each_member's_sign": {"agree": 1, "disagree": 0, "too_close_to_tell": 1}, "on_each_pair's_order": {"agree": 1, "disagree": 0}, "mean_difference": -0.09, "mean_absolute_difference_as_percent_of_the_mean_size": 11.1, "mean_absolute_difference_in_changes_between_members_as_percent_of_their_mean_size": 11.1}}}]}